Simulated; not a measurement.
{"fragment": "NH2N", "formula": "H2N2", "face": "β-Mo₂N(001)", "about": "Part of a network of reactions for the thermal atomic layer deposition of Mo2N on itself. The slab was cut from the crystal at rev-vdW-DF2's lattice (a = 4.244, c = 7.987 Å), and is 10.3 Å thick, with its lowest 67% of atoms held and Mo and N outermost. In rev-vdW-DF2 it had the lowest surface energy of 12 endings with the film's own formula, of 8 low-index faces that aren't polar, each in its smallest cell. In rev-vdW-DF2's tests of this slab with Cl, CO and an adatom, a finer k-mesh than the energies' moved an energy of adsorption by up to 0.03 eV (1.3%), a wider cell (where the site was the same) by 0.01 eV (0.4%), and more held layers by 0.01 eV (0.6%), where the percentages are of those energies' mean size. In rev-vdW-DF2 3.5% of the bulk crystal's phonon modes are imaginary, down to 125i cm⁻¹, so it may distort, though this slab didn't. By that functional's static energies this ending would take up more N wherever the film is stable, so a lone fragment here binds to a face that would probably be partly covered. Vibrations are taken on a rigid slab, so by the reduced mass the stretch of a bond to one of its N, other than H's, can be a quarter or more too low. The film is taken to be this form of the crystal, though it may grow in another, or be amorphous.", "method": "Plane-wave PAW DFT. rev-vdW-DF2 made the structures and vibrations, from starts that learned potentials proposed, and r²SCAN+rVV10, optB88-vdW and RPBE are single points on those structures. optB88-vdW is close kin to rev-vdW-DF2, so their agreement shows little, and RPBE has no dispersion, so it binds large fragments too weakly. A star marks what is adsorbed. Each fragment is alone in its cell on a clean face, where a film that grows is crowded and rough. Energies are electronic, with no zero-point energy unless they say so. The slab is Mo72N36, with its lowest 72 atoms held, in a cell of 1.08 nm² by 27.5 Å, with a dipole correction. Its k-mesh is 2×2 shifted for structures and 3×3 shifted for energies, which are extrapolated from a Gaussian smearing of 0.2 eV. Each energy had a search for lower electronic states. rev-vdW-DF2's also tested for a magnet, and the other methods have spin only where it found one. Free molecules and solids were relaxed in rev-vdW-DF2 too, in cells and meshes of their own, and each method has one cutoff for them and the slab. Atoms count as bonded within 1.22 times the sum of their covalent radii plus 0.1 Å, and hollows of different stacking aren't told apart. Wavenumbers are with the slab held still, so by the reduced mass the stretch of a bond to one of its atoms is too low, by up to about half where that atom is much the lighter.", "search": "The learned potential PET-MAD relaxed 40 starts, which were made by docking it at random sites. It then tried 16 changes to the lowest. Another learned potential relaxed 96 more starts. DFT relaxed 5 of the proposed structures.", "known_errors": ["Against 9 binding energies of H, O and small molecules on Ru, Rh and Ir, derived from measurements, the mean absolute error was 0.33 eV (29% of the mean size) in rev-vdW-DF2, 0.49 (43%) in r²SCAN+rVV10, 0.33 (29%) in optB88-vdW and 0.29 (25%) in RPBE. In rev-vdW-DF2, all of them were too strong. RPBE's error is mostly that of NH₃ and two alkanes, which it binds too weakly or not at all. In rev-vdW-DF2, 7 differences between them of over 0.2 eV (0.61 on average) were 25% off, and 100% had the right sign. So rev-vdW-DF2 missed our pass mark (0.2 eV and 25%, with differences under 50% off and 85% right in sign). Trends between faces are barely tested. No measured case had a halogen, a precursor or a large ligand, or was on Mo or a compound.", "A random 75 early fragments were searched again, about three times as hard and from another seed. In rev-vdW-DF2 that found a state over 0.1 eV lower (3% of a mean formation energy) in 6 of them, by at most 0.8 eV. The larger ones among them had had about 50 to 65 starts on PET-MAD, where later ones have 112."], "formation_energy_eV": {"reaction": "2 NH3(g) → NH2N* + 2 H2(g)", "rev-vdW-DF2": 0.25, "r²SCAN+rVV10": 0.41, "optB88-vdW": 0.23, "RPBE": 1.26, "range": "1.03 eV, 192% of their mean size (0.18 eV without RPBE)", "signs": "agree"}, "in_rev-vdW-DF2": {"bonded": "N to 3 Mo; N to 1 Mo", "bonds_to_the_slab_Å": {"N1–Mo(s)": [2.12, 2.24, 2.24], "N2–Mo(s)": [2.18]}, "own_bonds_Å": {"N1–N2": 1.46, "N2–H3": 1.02, "N2–H4": 1.02}, "bader_charge_e": -0.82, "bader_charges_e": {"N1": -0.86, "N2": -0.73, "H3": 0.39, "H4": 0.39}, "work_function_eV": {"clean": 4.15, "with_it": 3.6}, "d_band_centre_of_the_bonded_atoms_when_clean_eV": -0.32, "largest_move_of_a_slab_atom_Å": 0.2, "wavenumbers_cm-1": "200 207 383 415 445 619 756 934 1128 1538 3309 3420", "poses_and_their_eV_above_it_on_the_structures_mesh": [["N to 3 Mo; N to 1 Mo", 0.0], ["N to 2 Mo; N to 1 Mo", 0.05], ["N to 4 Mo; N to 1 Mo", 0.22], ["N to 2 Mo; N to 1 Mo", 0.26]], "structure_Å": "N1 0.00 0.00 0.85; N2 0.79 0.78 1.79; H3 0.22 1.42 2.36; H4 1.43 0.21 2.36; Mo(s) 1.27 1.27 -0.27; Mo(s) -1.60 1.13 -0.24; Mo(s) 1.12 -1.61 -0.24"}, "run_times": ["a search for a fragment's poses with the learned potential PET-MAD (112 atoms): 239 s on 16 vCPUs (Intel Xeon).", "relaxations with a learned potential, and not DFT (112 atoms): 19 s on one shared H100.", "rev-vdW-DF2 relaxation of a slab, 6 runs (108 to 112 atoms): 56 to 279 s each on 16 vCPUs (AMD EPYC, Intel Xeon).", "rev-vdW-DF2 single point on a slab, with a search for lower electronic states, 4 runs (108 to 112 atoms): 31 to 1,487 s each on 16 vCPUs (AMD EPYC, Intel Xeon).", "r²SCAN+rVV10 single point on a slab, with a search for lower electronic states, 2 runs (108 to 112 atoms): 227 to 379 s each on 16 vCPUs (AMD EPYC, Intel Xeon).", "optB88-vdW single point on a slab, with a search for lower electronic states, 2 runs (108 to 112 atoms): 66 to 95 s each on 16 vCPUs (AMD EPYC, Intel Xeon).", "RPBE single point on a slab, with a search for lower electronic states, 2 runs (108 to 112 atoms): 63 to 122 s each on 16 vCPUs (AMD EPYC, Intel Xeon).", "rev-vdW-DF2 force constants of an adsorbate by finite differences in the DFT code (112 atoms): 531 s on 16 vCPUs (AMD EPYC)."]}